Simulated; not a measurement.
{"formula": "TbIr2Si2", "space_group": "I4/mmm", "property": "electron–phonon coupling and superconductivity", "method": {"name": "Harmonic phonons and their coupling to the electrons by linear response in r²SCAN, without spin–orbit coupling, and then the isotropic Eliashberg equations, with an assumed μ* of 0.13, the conventional value (arXiv:cond-mat/9604124), which we take at the phonons' root mean square energy", "program": "our DFT code", "known_error": "In our tests on 39 superconductors it gave 0.3 to 5.5 times the measured transition temperature, and typically 1.3 times, on 20 its λ was typically 1.5 times the value inferred from experiment, and a few metals that hardly superconduct, or don't, got transitions of up to 12 K, but no crystal in those tests has 4f moments."}, "notes": ["The mesh of phonons stands for a supercell 11 Å wide. The electrons' smearing of 0.4 eV, with which the phonons were calculated, can hide a weak charge-density wave. For the sums over the Fermi surface, the phonons and their coupling were interpolated onto a much denser mesh.", "A transition temperature of zero means that none was found down to 0.1 K.", "Our own script gets the gap at 0 K, which is Δ and not 2Δ, from the isotropic transition by Mitrović's fit, the coherence length from that gap, and the penetration depth from λ and the plasma energy, as means over directions for a crystal without defects.", "The remaining notes are on the crystal's structure and ground state.", "Tb is calculated as trivalent, with its 4f electrons held in the core, so their moment and levels are left out. Its PAW file is pslibrary's, regenerated with an added f projector that was set by agreement with VASP.", "The ground state's values with spin–orbit coupling are our DFT code's without it, plus the changes that VASP finds in r²SCAN, since our DFT code can't add it with our PAW files that hold 4f electrons in the core."], "caution": "Some of these results are doubtful; see the notes after them.", "values": {"electron_phonon_coupling_lambda": 0.35, "lambda_by_the_element_that_moves": {"Tb": 0.1, "Ir": 0.15, "Si": 0.11}, "three_lowest_branches_share_of_lambda_percent": 29, "most_strongly_coupled_share_of_the_zone_that_gives_half_of_lambda_percent": 32, "superconducting_temperature_without_4f_moments_K": 0.12, "superconducting_temperature_at_other_mu_star_without_4f_moments_K": {"0.10": 0.37, "0.16": 0}, "superconducting_temperature_anisotropic_without_4f_moments_K": 0.17, "superconducting_temperature_by_mcmillans_formula_without_4f_moments_K": 0.14, "superconducting_temperature_by_allen_and_dynes_formula_without_4f_moments_K": 0.14, "superconducting_gap_without_4f_moments_meV": 0.018, "london_penetration_depth_without_4f_moments_nm": 51, "coherence_length_without_4f_moments_nm": 4800, "sommerfeld_coefficient_with_phonon_enhancement_mJ_per_K2_per_mol_of_formula_units": 6.4, "states_of_both_spins_at_fermi_level_per_eV_per_atom": 0.4, "plasma_energy_eV": 4.5, "root_mean_square_fermi_speed_1e6_m_per_s": 0.56, "coupling_weighted_logarithmic_mean_phonon_energy_meV": 20, "coupling_weighted_root_mean_square_phonon_energy_meV": 29, "lambda_times_mean_square_phonon_energy_meV2": 300, "phonon_energy_below_which_half_of_lambda_lies_meV": 14, "highest_phonon_energy_meV": 60}, "structure": {"cell": {"a": 4.063, "c": 9.941}, "sites": [["Tb", "2a", 0, 0, 0], ["Ir", "4d", 0, 0.5, 0.25], ["Si", "4e", 0, 0, 0.3777]], "relaxed_in": "r²SCAN", "starting_structure": "a measured one from the Crystallography Open Database"}, "ground_state": {"method": "r²SCAN", "program": "our DFT code", "energy_above_hull_meV_per_atom": 0, "magnetic_order_without_4f_moments": "none"}, "notes_on_the_results": {"notes": ["The density of states is averaged over much less than 0.1 eV, and a mean over that range differs from it.", "The anisotropic transition temperature is from equations that let the gap vary over the Fermi surface, and follow the density of states away from the Fermi level. At a quarter of that temperature, the middle 90% of the states at the Fermi level have gaps of 0.017 to 0.032 meV, a spread of 60% of their mean. With a transition under 1 K, that spread is unsure, and isn't among the values.", "With an eighth of the points on the mesh for the Fermi surface, λ comes out within 1%, and the transition within 0.1 K. The full mesh's density of states is within 3% of the converged one. The phonons' own mesh wasn't refined. At q = (0.5, 0, 0.5) in the reciprocal axes of the cell that is given, where a distortion would double the primitive cell, the phonons are merely interpolated, so an instability there could be missed.", "The Fermi level lies on a narrow peak, where the density of states is 30% above its mean over about 0.2 eV either way. The smeared phonons don't feel that peak, and scattering would wash it out, so λ may be too high. The 4f moments of Tb, which would break the pairs and could remove any transition, are left out. Spin–orbit coupling is left out, which may matter with Ir.", "The remaining notes are on the crystal's structure and ground state.", "Learned potentials relaxed some other structures of this formula and put them higher, and DFT didn't calculate them, so one may still be lower."]}, "run_times": {"this_property": ["Our DFT code, r²SCAN single point, 2 runs (5 atoms): 4 s (128 k-points) and 8 s (1,125 k-points) on 4 vCPUs.", "Our DFT code, r²SCAN relaxation (5 atoms, 512 k-points, 2 steps): 7 s on 4 vCPUs (AMD EPYC).", "Our DFT code, r²SCAN DFPT electron–phonon coupling with its ground state, Boltzmann resistivity and Eliashberg equations (5 atoms, 432 k-points, 16-point q-mesh, 8,192-point fine k- and q-mesh): 41 min on 16 vCPUs (AMD EPYC).", "Together these used 11 vCPU-hours."]}}